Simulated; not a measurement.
{"step": "Pt(CH2CHCH)* → Pt* + CH2CHCH*", "face": "Pt(111)", "about": "Part of a network of reactions for the thermal atomic layer deposition of Pt on itself. The slab was cut from the crystal at rev-vdW-DF2's lattice (a = 3.954 Å), and is 6.8 Å thick, with its lowest 50% of atoms held. In rev-vdW-DF2's tests of this slab with Cl, CO and an adatom, a finer k-mesh than the energies' moved an energy of adsorption by up to 0.02 eV (1.5%), a wider cell (where the site was the same) by 0.03 eV (1.7%), and more held layers by 0.04 eV (2.7%), where the percentages are of those energies' mean size.", "method": "Plane-wave PAW DFT in our DFT code. rev-vdW-DF2 made the structures and vibrations, from starts that learned potentials proposed, and r²SCAN+rVV10, optB88-vdW and RPBE are single points on those structures. optB88-vdW is close kin to rev-vdW-DF2, so their agreement shows little, and RPBE has no dispersion, so it binds large fragments too weakly. A star marks what is adsorbed. Each fragment is alone in its cell on a clean face, where a film that grows is crowded and rough. Energies are electronic, with no zero-point energy unless they say so. The slab is Pt76, with its lowest 38 atoms held, in a cell of 1.29 nm² by 22.5 Å, with a dipole correction. Its k-mesh is 2×2 shifted for structures and 3×3 shifted for energies, which are extrapolated from a Gaussian smearing of 0.2 eV. Each energy had a search for lower electronic states. rev-vdW-DF2's also tested for a magnet, and the other methods have spin only where it found one. Wavenumbers are with the slab held still, so by the reduced mass the stretch of a bond to one of its atoms is too low, by up to about half where that atom is much the lighter. Reactants and products are each at their lowest found, and apart, from runs that aren't among those timed here. Atoms count as bonded within 1.22 times the sum of their covalent radii plus 0.1 Å, and hollows of different stacking aren't told apart.", "search": "The learned potential PET-MAD began 32 scans, and refined the lowest, which it also tried at 24 other places. Another learned potential climbed from 32 copies of the lowest tops. DFT tried 2 of the lowest paths, and a lower one may exist. Moves between sites and conformers are taken to be faster than the step. One calculator jumped between all these structures, which is the likely cause of any warning on its trajectory's energy.", "known_errors": ["Against 15 barriers of small molecules on Ru, Rh, Ir and NiAl, derived from measurements (three are those of functionals that match molecular beams, one of them RPBE), the mean absolute error was 0.41 eV (46% of the mean size) in rev-vdW-DF2, 0.50 (55%) in r²SCAN+rVV10, 0.35 (39%) in optB88-vdW and 0.16 (18%) in RPBE. On average rev-vdW-DF2 put the 7 from the gas 0.56 eV (77%) too low, the 5 splittings on the surface 0.29 eV (31%) too low and the 3 recombinations 0.28 eV (22%) too high. In rev-vdW-DF2, 29 differences between them of over 0.2 eV (0.87 on average) were 58% off, and 86% had the right sign. So rev-vdW-DF2 missed our pass mark (0.2 eV and 25%, with differences under 50% off and 85% right in sign). RPBE met it. Trends between faces are barely tested. No measured case had a halogen, a precursor or a large ligand, or was on Mo or a silicide.", "In all 26 whole reactions that were checked against tabulated enthalpies (of metal halides, carbonyls and RuO₄), all four methods put the way from the gaseous precursor to the film too far uphill, by a mean 1.6 to 1.9 eV a molecule (47% to 57% of the mean size). Their spread doesn't show this error, and how it's shared among the steps is unknown.", "A random 162 steps were searched again on PET-MAD alone, about three times as hard and from another seed. In rev-vdW-DF2 its top was over 0.1 eV lower (about 14% of a typical barrier) in 24, and that much higher in 11. Only 10 of the lower ones were converged saddles that lead to the products, and those were at most 0.5 eV lower.", "As a test of the program alone, VASP made r²SCAN+rVV10 single points on the same structures for 1099 steps of smaller fragments without spin. Its barriers differed from our DFT code's by a mean 0.004 eV (0.6% of their mean size), and by at most 0.03."], "outcome": "The top is a saddle that was converged on DFT's forces, with a negative curvature along its mode. DFT relaxations from its two sides gave the structures before and after it. Those could stop at 0.05 eV/Å, so either may be a shelf and no true minimum.", "top_above_the_reactants_eV": {"rev-vdW-DF2": 0.66, "r²SCAN+rVV10": 0.68, "optB88-vdW": 0.71, "RPBE": 0.73, "range": "0.07 eV, 10% of their mean size (0.05 eV without RPBE)"}, "reaction_energy_eV": {"rev-vdW-DF2": 0.23, "r²SCAN+rVV10": 0.2, "optB88-vdW": 0.27, "RPBE": 0.26, "range": "0.07 eV, 29% of their mean size (0.07 eV without RPBE)", "signs": "agree"}, "rates": {"about": "By transition-state theory, at kT/h over the highest in free energy of the top and the two sides, with no tunnelling, diffusion or count of equivalent paths. Where two fragments meet, a constant is per site, and is to be multiplied by both coverages. The adsorbate's atoms vibrate harmonically on a rigid slab, with imaginary modes and those under 50 cm⁻¹ raised to that, which understates the entropy of what is loosely bound.", "°C": [200, 300, 400], "forward": {"rev-vdW-DF2_zero_point_change_to_the_top_eV": -0.04, "rev-vdW-DF2_prefactor_over_the_top_at_300_°C_per_s": "3.6e+12", "log10_rate_constant_per_s": {"rev-vdW-DF2": [5.9, 7.1, 7.9], "r²SCAN+rVV10": [5.8, 7.0, 7.8], "optB88-vdW": [5.4, 6.6, 7.5], "RPBE": [5.2, 6.5, 7.4], "range": [0.7, 0.6, 0.5], "range_without_RPBE": [0.5, 0.5, 0.4]}}, "backward": {"rev-vdW-DF2_zero_point_change_to_the_top_eV": -0.01, "rev-vdW-DF2_prefactor_over_the_top_at_300_°C_per_s": "8.1e+12", "log10_rate_constant_per_s": {"rev-vdW-DF2": [8.4, 9.2, 9.8], "r²SCAN+rVV10": [7.9, 8.8, 9.4], "optB88-vdW": [8.3, 9.1, 9.7], "RPBE": [8.0, 8.9, 9.5], "range": [0.5, 0.4, 0.4], "range_without_RPBE": [0.5, 0.4, 0.4]}}}, "in_rev-vdW-DF2": {"apart": {"Pt(CH2CHCH)*": "Pt to 3 Pt; C to 1 Pt (×3)", "Pt*": "Pt to 3 Pt", "CH2CHCH*": "C to 2 Pt; C to 1 Pt (×2)"}, "along_the_path": {"before": {"eV_against_the_top_on_the_structures_mesh": -0.18, "parting_Pt1–C2_Å": 2.05, "bonded": "Pt to 3 Pt; C to 1 Pt (×3)"}, "top": {"eV_against_the_top_on_the_structures_mesh": 0.0, "parting_Pt1–C2_Å": 2.54, "bonded": "Pt to 3 Pt; C to 2 Pt; C to 1 Pt (×2)"}, "after": {"eV_against_the_top_on_the_structures_mesh": -0.1, "parting_Pt1–C2_Å": 3.16, "bonded": "Pt to 3 Pt; C to 2 Pt; C to 1 Pt (×2)"}}, "at_the_top": {"bonds_to_the_slab_Å": {"Pt1–Pt(s)": [2.59, 2.6, 2.61], "C2–Pt(s)": [2.02, 2.35], "C4–Pt(s)": [2.2], "C6–Pt(s)": [2.09]}, "own_bonds_Å": {"C2–H3": 1.11, "C2–C4": 1.44, "C4–H5": 1.1, "C4–C6": 1.49, "C6–H7": 1.1, "C6–H8": 1.1}, "bader_charge_e": -0.07, "bader_charges_e": {"Pt1": -0.03, "C2": -0.19, "H3": 0.07, "C4": -0.03, "H5": 0.07, "C6": -0.04, "H7": 0.05, "H8": 0.04}, "work_function_eV": {"clean": 5.95, "with_it": 5.12}, "d_band_centre_of_the_bonded_atoms_when_clean_eV": -2.18, "largest_move_of_a_slab_atom_Å": 0.22, "wavenumbers_cm-1": "129i 77 94 137 171 182 390 446 517 572 732 757 854 915 1029 1044 1113 1184 1323 1395 2888 2945 2992 3036", "structure_Å": "Pt1 0.00 0.00 1.96; C2 -0.07 -2.52 1.63; H3 0.95 -2.48 2.05; C4 -0.96 -3.53 2.14; H5 -0.55 -4.22 2.90; C6 -2.43 -3.33 2.13; H7 -2.72 -2.34 2.52; H8 -2.98 -4.13 2.63; Pt(s) -0.69 -1.54 -0.02; Pt(s) -1.05 1.36 0.02; Pt(s) 1.73 0.17 0.01; Pt(s) -0.36 -4.36 0.20; Pt(s) -2.96 -3.23 0.12"}}, "run_times": ["a search for a fragment's poses with the learned potential PET-MAD (84 atoms): 541 s on 16 vCPUs (AMD EPYC).", "a search for a step's saddles with the learned potential PET-MAD (84 atoms): 691 s on 16 vCPUs (Intel Xeon).", "rev-vdW-DF2 search for a saddle and its ends in our DFT code, with the learned potential PET-MAD choosing the steps (84 atoms): 1,230 s on 16 vCPUs (Intel Xeon).", "rev-vdW-DF2 relaxation of a slab in our DFT code (76 atoms): 85 s on 16 vCPUs (Intel Xeon).", "rev-vdW-DF2 single point on a slab in our DFT code, with a search for lower electronic states, 3 runs (76 to 84 atoms): 46 to 508 s each on 16 vCPUs (AMD EPYC, Intel Xeon).", "r²SCAN+rVV10 single point on a slab in our DFT code, with a search for lower electronic states, 2 runs (76 to 84 atoms): 208 to 458 s each on 16 vCPUs (AMD EPYC, Intel Xeon).", "optB88-vdW single point on a slab in our DFT code, with a search for lower electronic states, 2 runs (76 to 84 atoms): 71 to 167 s each on 16 vCPUs (AMD EPYC, Intel Xeon).", "RPBE single point on a slab in our DFT code, with a search for lower electronic states, 2 runs (76 to 84 atoms): 78 to 89 s each on 16 vCPUs (AMD EPYC).", "searches for saddles and their ends with a learned potential, and not DFT (84 atoms): 22 s on one shared H100.", "rev-vdW-DF2 force constants of an adsorbate by finite differences in our DFT code, 2 runs (84 atoms): 569 to 883 s each on 16 vCPUs (Intel Xeon)."]}